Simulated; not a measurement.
{"step": "Mo((CH3)3CN)N* → MoN* + (CH3)3CN*", "face": "β-Mo₂N(001)", "about": "Part of a network of reactions for the thermal atomic layer deposition of Mo2N on itself. The slab was cut from the crystal at rev-vdW-DF2's lattice (a = 4.244, c = 7.987 Å), and is 10.3 Å thick, with its lowest 67% of atoms held and Mo and N outermost. In rev-vdW-DF2 it had the lowest surface energy of 12 endings with the film's own formula, of 8 low-index faces that aren't polar, each in its smallest cell. In rev-vdW-DF2's tests of this slab with Cl, CO and an adatom, a finer k-mesh than the energies' moved an energy of adsorption by up to 0.03 eV (1.3%), a wider cell (where the site was the same) by 0.01 eV (0.4%), and more held layers by 0.01 eV (0.6%), where the percentages are of those energies' mean size. In rev-vdW-DF2 3.5% of the bulk crystal's phonon modes are imaginary, down to 125i cm⁻¹, so it may distort, though this slab didn't. By that functional's static energies this ending would take up more N wherever the film is stable, so a lone fragment here binds to a face that would probably be partly covered. Vibrations are taken on a rigid slab, so by the reduced mass the stretch of a bond to one of its N, other than H's, can be a quarter or more too low. The film is taken to be this form of the crystal, though it may grow in another, or be amorphous.", "method": "Plane-wave PAW DFT in our DFT code. rev-vdW-DF2 made the structures and vibrations, from starts that learned potentials proposed, and r²SCAN+rVV10, optB88-vdW and RPBE are single points on those structures. optB88-vdW is close kin to rev-vdW-DF2, so their agreement shows little, and RPBE has no dispersion, so it binds large fragments too weakly. A star marks what is adsorbed. Each fragment is alone in its cell on a clean face, where a film that grows is crowded and rough. Energies are electronic, with no zero-point energy unless they say so. The slab is Mo72N36, with its lowest 72 atoms held, in a cell of 1.08 nm² by 27.5 Å, with a dipole correction. Its k-mesh is 2×2 shifted for structures and 3×3 shifted for energies, which are extrapolated from a Gaussian smearing of 0.2 eV. Each energy had a search for lower electronic states. rev-vdW-DF2's also tested for a magnet, and the other methods have spin only where it found one. Wavenumbers are with the slab held still, so by the reduced mass the stretch of a bond to one of its atoms is too low, by up to about half where that atom is much the lighter. Reactants and products are each at their lowest found, and apart, from runs that aren't among those timed here. Atoms count as bonded within 1.22 times the sum of their covalent radii plus 0.1 Å, and hollows of different stacking aren't told apart.", "search": "The learned potential PET-MAD began 18 scans and 40 guesses with the bonds half made, and refined the lowest, which it also tried at 24 other places. Another learned potential climbed from 32 copies of the lowest tops. DFT tried 2 of the lowest paths, and a lower one may exist. Moves between sites and conformers are taken to be faster than the step. One calculator jumped between all these structures, which is the likely cause of any warning on its trajectory's energy.", "known_errors": ["Against 15 barriers of small molecules on Ru, Rh, Ir and NiAl, derived from measurements (three are those of functionals that match molecular beams, one of them RPBE), the mean absolute error was 0.41 eV (46% of the mean size) in rev-vdW-DF2, 0.50 (55%) in r²SCAN+rVV10, 0.35 (39%) in optB88-vdW and 0.16 (18%) in RPBE. On average rev-vdW-DF2 put the 7 from the gas 0.56 eV (77%) too low, the 5 splittings on the surface 0.29 eV (31%) too low and the 3 recombinations 0.28 eV (22%) too high. In rev-vdW-DF2, 29 differences between them of over 0.2 eV (0.87 on average) were 58% off, and 86% had the right sign. So rev-vdW-DF2 missed our pass mark (0.2 eV and 25%, with differences under 50% off and 85% right in sign). RPBE met it. Trends between faces are barely tested. No measured case had a halogen, a precursor or a large ligand, or was on Mo or a silicide.", "In all 26 whole reactions that were checked against tabulated enthalpies (of metal halides, carbonyls and RuO₄), all four methods put the way from the gaseous precursor to the film too far uphill, by a mean 1.6 to 1.9 eV a molecule (47% to 57% of the mean size). Their spread doesn't show this error, and how it's shared among the steps is unknown.", "A random 162 steps were searched again on PET-MAD alone, about three times as hard and from another seed. In rev-vdW-DF2 its top was over 0.1 eV lower (about 14% of a typical barrier) in 24, and that much higher in 11. Only 10 of the lower ones were converged saddles that lead to the products, and those were at most 0.5 eV lower.", "As a test of the program alone, VASP made r²SCAN+rVV10 single points on the same structures for 1099 steps of smaller fragments without spin. Its barriers differed from our DFT code's by a mean 0.004 eV (0.6% of their mean size), and by at most 0.03."], "outcome": "The top is a saddle that was converged on DFT's forces, with a negative curvature along its mode. DFT relaxations from its two sides gave the structures before and after it. Those could stop at 0.05 eV/Å, so either may be a shelf and no true minimum.", "top_above_the_reactants_eV": {"rev-vdW-DF2": 0.93, "r²SCAN+rVV10": 0.97, "optB88-vdW": 0.94, "RPBE": 1.3, "range": "0.37 eV, 36% of their mean size (0.04 eV without RPBE)"}, "reaction_energy_eV": {"rev-vdW-DF2": 0.44, "r²SCAN+rVV10": 0.65, "optB88-vdW": 0.46, "RPBE": 0.77, "range": "0.33 eV, 57% of their mean size (0.21 eV without RPBE)", "signs": "agree"}, "rates": {"about": "By transition-state theory, at kT/h over the highest in free energy of the top and the two sides, with no tunnelling, diffusion or count of equivalent paths. Where two fragments meet, a constant is per site, and is to be multiplied by both coverages. The adsorbate's atoms vibrate harmonically on a rigid slab, with imaginary modes and those under 50 cm⁻¹ raised to that, which understates the entropy of what is loosely bound.", "°C": [200, 300, 400], "forward": {"rev-vdW-DF2_zero_point_change_to_the_top_eV": -0.03, "rev-vdW-DF2_prefactor_over_the_top_at_300_°C_per_s": "2.2e+12", "log10_rate_constant_per_s": {"rev-vdW-DF2": [2.7, 4.4, 5.6], "r²SCAN+rVV10": [2.3, 4.1, 5.3], "optB88-vdW": [2.6, 4.3, 5.5], "RPBE": [-1.2, 1.1, 2.8], "range": [3.9, 3.3, 2.8], "range_without_RPBE": [0.4, 0.3, 0.3]}}, "backward": {"rev-vdW-DF2_zero_point_change_to_the_top_eV": -0.03, "rev-vdW-DF2_prefactor_over_the_top_at_300_°C_per_s": "1.4e+12", "log10_rate_constant_per_s": {"rev-vdW-DF2": [7.3, 8.1, 8.7], "r²SCAN+rVV10": [9.0, 9.6, 10.0], "optB88-vdW": [7.3, 8.2, 8.8], "RPBE": [6.8, 7.7, 8.4], "range": [2.2, 1.9, 1.6], "range_without_RPBE": [1.7, 1.5, 1.3]}}}, "in_rev-vdW-DF2": {"apart": {"Mo((CH3)3CN)N*": "Mo to 4 Mo; N to 1 Mo (×2)", "MoN*": "Mo to 4 Mo; N to 2 Mo", "(CH3)3CN*": "N to 4 Mo"}, "along_the_path": {"before": {"eV_against_the_top_on_the_structures_mesh": -0.79, "parting_Mo1–N15_Å": 1.92, "bonded": "Mo to 4 Mo; N to 1 Mo; N to 2 Mo"}, "top": {"eV_against_the_top_on_the_structures_mesh": 0.0, "parting_Mo1–N15_Å": 2.56, "bonded": "Mo to 4 Mo and 1 N; N to 2 Mo (×2)"}, "after": {"eV_against_the_top_on_the_structures_mesh": -0.61, "parting_Mo1–N15_Å": 3.7, "bonded": "Mo to 4 Mo and 1 N; N to 4 Mo; N to 2 Mo"}}, "at_the_top": {"bonds_to_the_slab_Å": {"Mo1–Mo(s)": [2.44, 2.45, 3.13, 3.17], "Mo1–N(s)": [2.54], "N15–Mo(s)": [2.1, 2.17], "N16–Mo(s)": [2.11, 2.12]}, "own_bonds_Å": {"C2–C6": 1.54, "C6–C7": 1.54, "C6–C11": 1.53, "Mo1–N15": 2.56, "C6–N15": 1.48, "Mo1–N16": 1.84}, "bader_charge_e": -1.21, "bader_charges_e": {"Mo1": 0.83, "C2": 0.01, "C6": 0.36, "C7": 0.02, "C11": 0.02, "N15": -1.16, "N16": -1.18}, "work_function_eV": {"clean": 4.15, "with_it": 3.66}, "d_band_centre_of_the_bonded_atoms_when_clean_eV": -0.29, "largest_move_of_a_slab_atom_Å": 0.3, "wavenumbers_cm-1": "62i 71 87 102 133 170 176 211 226 275 292 336 343 374 398 417 464 501 521 686 760 859 886 891 933 970 1001 1122 1170 1195 1304 1321 1350 1384 1402 1417 1427 1435 1447 2764 2773 2885 2953 2957 2971 3010 3012 3024", "structure_Å": "Mo1 0.00 0.00 1.37; C2 3.15 -3.51 2.66; H3 3.25 -4.00 3.64; H4 4.05 -2.92 2.46; H5 3.09 -4.36 1.94; C6 1.88 -2.65 2.60; C7 1.90 -1.69 3.81; H8 0.97 -1.09 3.83; H9 1.96 -2.24 4.77; H10 2.75 -1.00 3.73; C11 0.66 -3.57 2.72; H12 -0.29 -3.01 2.61; H13 0.68 -4.37 1.94; H14 0.65 -4.11 3.68; N15 1.82 -1.80 1.39; N16 -1.84 0.01 1.34; Mo(s) 0.53 1.65 -0.36; Mo(s) -2.43 -1.31 -0.19; N(s) 1.99 0.17 -0.21; Mo(s) -2.34 1.39 -0.17; Mo(s) 0.52 -1.75 -0.26; Mo(s) 3.29 -1.47 -0.17"}}, "doubts": ["Some of these results are doubtful; see the notes after them."], "notes_on_the_results": {"doubts": ["Mo((CH3)3CN)N* had the program's warning on its electronic state: density in vacuum."]}, "run_times": ["a search for a fragment's poses with the learned potential PET-MAD (124 atoms): 910 s on 16 vCPUs (Intel Xeon).", "a search for a step's saddles with the learned potential PET-MAD (124 atoms): 4,999 s on 16 vCPUs (Intel Xeon).", "rev-vdW-DF2 search for a saddle and its ends in our DFT code, with the learned potential PET-MAD choosing the steps, 2 runs (124 atoms): 1,155 to 1,683 s each on 16 vCPUs (AMD EPYC, Intel Xeon).", "rev-vdW-DF2 relaxation of a slab in our DFT code (108 atoms): 56 s on 16 vCPUs (AMD EPYC).", "rev-vdW-DF2 single point on a slab in our DFT code, with a search for lower electronic states, 3 runs (108 to 124 atoms): 31 to 1,487 s each on 16 vCPUs (AMD EPYC, Intel Xeon).", "r²SCAN+rVV10 single point on a slab in our DFT code, with a search for lower electronic states, 2 runs (108 to 124 atoms): 227 to 446 s each on 16 vCPUs (AMD EPYC, Intel Xeon).", "optB88-vdW single point on a slab in our DFT code, with a search for lower electronic states, 2 runs (108 to 124 atoms): 95 to 122 s each on 16 vCPUs (Intel Xeon).", "RPBE single point on a slab in our DFT code, with a search for lower electronic states, 2 runs (108 to 124 atoms): 122 to 169 s each on 16 vCPUs (Intel Xeon).", "searches for saddles and their ends with a learned potential, and not DFT (124 atoms): 37 s on one shared H100.", "rev-vdW-DF2 force constants of an adsorbate by finite differences in our DFT code, 3 runs (124 atoms): 805 to 2,264 s each on 16 vCPUs (AMD EPYC, Intel Xeon)."]}